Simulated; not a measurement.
{"formula": "RbIn3Cr2O8(OH)6", "space_group": "R-3m", "property": "elastic stiffness", "method": {"name": "r²SCAN, from the stresses under strains of about 1% with the atoms relaxed, at 0 K", "program": "dft", "known_error": "In our tests of r²SCAN on semiconductors and insulators without moments, the bulk modulus was typically 6% from the measured one (167 crystals), and the shear modulus 4%, mostly too high (57)."}, "notes": ["The constants are the independent ones, in Voigt's notation, with x along a and y in the plane of a and b.", "The first three moduli are a polycrystal's, as Hill's means of Reuss's and Voigt's bounds, and they give the sound speeds and the Debye temperature. The hydrostatic bulk modulus is a single crystal's, in the limit of zero pressure. The minimum conductivity is Cahill's estimate of what vibrations alone would carry in the same solid fully disordered, at high temperature, and isn't the crystal's.", "An elastically stable crystal can still have unstable vibrations.", "The remaining notes are on the crystal's structure and ground state.", "In a chromate or an alkali metal's vanadate, the gap in r²SCAN can be too wide, as four were by 15 to 23% in our tests."], "structure": {"cell": {"a": 7.836, "c": 18.055}, "sites": [["Rb", "3a", 0, 0, 0], ["In", "9d", 0.5, 0, 0.5], ["Cr", "6c", 0, 0, 0.3142], ["O", "6c", 0, 0, 0.4041], ["O", "18h", 0.1137, 0.8863, 0.7181], ["O", "18h", 0.128, 0.872, 0.1349], ["H", "18h", 0.1385, 0.8615, 0.5512]], "relaxed_in": "r²SCAN", "starting_structure": "a calculated one from the Materials Cloud three-dimensional crystals database, as copied in the data set Massive Atomic Diversity"}, "values": {"bulk_modulus_GPa": 38.2, "shear_modulus_GPa": 26.6, "young_modulus_GPa": 64.7, "poisson_ratio": 0.22, "elastically_stable": true, "elastic_constants_GPa": {"C11": 102, "C12": 29.6, "C13": 16.6, "C33": 45.3, "C44": 20.6, "C14": 0.2}, "density_g_per_cm3": 3.96, "hydrostatic_bulk_modulus_GPa": 34.7, "bulk_modulus_bounds_GPa": [34.7, 41.7], "shear_modulus_bounds_GPa": [25.2, 27.9], "universal_anisotropy_index": 0.75, "bulk_over_shear_modulus": 1.44, "young_moduli_along_x_y_z_GPa": [90.3, 90.3, 41.1], "linear_compressibilities_along_x_y_z_per_TPa": [5.3, 5.3, 18.2], "longitudinal_sound_speed_km_per_s": 4.31, "transverse_sound_speed_km_per_s": 2.59, "mean_sound_speed_km_per_s": 2.86, "debye_temperature_K": 369, "minimum_lattice_thermal_conductivity_W_per_m_K": 0.99}, "ground_state": {"method": "r²SCAN", "program": "dft", "energy_above_hull_meV_per_atom": 1, "magnetic_order": "none"}, "run_times": {"this_property": ["r²SCAN relaxation in a fixed cell for the elastic constants, 5 runs (26 atoms, 4×4×4 k-mesh): from 9 s (2 steps) to 33 s (6 steps) on 16 vCPUs (AMD EPYC), summing to 1.7 min."]}}